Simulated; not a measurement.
{"formula": "C", "space_group": "P6_3/mmc", "property": "Seebeck coefficient against doping and temperature", "of": {"carriers": "holes"}, "method": {"name": "Boltzmann equation at a constant relaxation time, on r²SCAN's bands with spin–orbit coupling and without rVV10", "program": "The DFT code and BoltzTraP2 26.3.1", "known_error": "In our tests on six undoped semimetals at 300 K, it had the wrong sign in four, and missed the measured coefficients by 9 to 177 μV/K. In our tests on 18 doped crystals with gaps under 1 eV in r²SCAN, it missed 76 measured coefficients by 24 μV/K in the median, and nine in ten by under 100."}, "notes": ["BoltzTraP2 interpolated the bands from 174 k-points that symmetry leaves distinct, and misses further points near the edges by about 21 meV.", "Each mass is that of one parabolic band with as many holes and the same conductivity or Seebeck coefficient. Those are of the holes alone, and count the undoped crystal's own among them.", "While one sign of carrier conducts, the coefficient depends on how the relaxation time changes with energy, and not on its length. The second set of values has scattering in proportion to the density of states, which in doped crystals missed measurements by more, nearly always falling short, and sometimes had the wrong sign. Among undoped semimetals it had the measured sign in CoSi, NbP, NbAs and TaAs, but on r²SCAN's bands not in Fe₂VAl.", "Doping only moves the Fermi level in the static crystal's bands, which is crude at 10²¹ per cm³. Phonon drag and polarons are left out, and whether the crystal can be so doped or so heated isn't calculated."], "caution": "Some of these results are doubtful; see the notes after them.", "values": {"seebeck_coefficient_microvolt_per_K": null}, "structure": {"cell": {"a": 2.455, "c": 6.679}, "sites": [["C", "2b", 0, 0, 0.25], ["C", "2c", "1/3", "2/3", 0.25]], "relaxed_in": "r²SCAN+rVV10", "starting_structure": "a measured one from the Crystallography Open Database"}, "ground_state": {"method": "r²SCAN+rVV10", "program": "dft", "energy_above_hull_meV_per_atom": 0, "magnetic_order": "none"}, "notes_on_the_results": {"notes": ["The interpolation misses further points near the edges by about 21 meV, which is more than our check allows. So the figures are only a guide, and aren't counted as this crystal's values.", "The undoped crystal's own electrons and holes change the coefficient by 10 μV/K or more up to 10¹⁹ per cm³ at 300 K, up to 10²⁰ at 600 K and up to 10²⁰ at 900 K, and the second set's often at heavier doping and lower temperature too. Those values, of which some even have their sign reversed, hang on the overlap, and on giving electrons and holes the same relaxation time. r²SCAN can close a real gap.", "The bands have an overlap of 0.04 eV, against a gap or overlap of under 0.05 eV without spin–orbit coupling. A narrow gap or an overlap can change much with the method, and these results with it.", "Within 0.3 eV of their top, the valence bands have maxima at H (2 valleys, shared by 2 bands). Valleys with a barrier of under 15 meV between them count as one.", "If the real crystal has a gap, even HSE06 may leave it too narrow or closed, since the structure was relaxed without one, which can move the bonds that set it.", "The undoped values hang on the overlap, and the coefficient above all on the assumption that electrons and holes have the same relaxation time.", "A null Seebeck coefficient at one doping is where the Fermi level would lie over 0.5 eV beyond the overlap, which wasn't calculated.", "The values without an axis are for grains of all orientations side by side. It can conduct under 5% as well along c as it does at best, so the coefficient there is of little use, and a few carriers of the other sign can set it.", "The highest power factor is sought among the dopings of 10¹⁷ to 10²¹ per cm³ that give the coefficient the carriers' own sign, and leave the Fermi level within 0.5 eV of the overlap. At 300, 600 and 900 K its coefficient is under 100 μV/K in size, so the carriers' own conduction of heat would leave a poor thermoelectric.", "The remaining notes are on the crystal's structure and ground state.", "The ground state's bands, in r²SCAN+rVV10, touch or overlap only slightly, and that functional can close a real gap."]}, "run_times": {"this_property": ["r²SCAN single point, 2 runs (4 atoms): 1 s (324 k-points) and 3 s (7,290 k-points) on 4 vCPUs (Intel Xeon).", "r²SCAN single point with band energies, 4 runs (4 atoms, 1,536 k-points): from 2 s (bands at 20 k-points) to 6 s (bands at 1,314 k-points) on 4 vCPUs (Intel Xeon), summing to 13 s.", "r²SCAN+SOC single point with band energies, 4 runs (4 atoms, 1,734 k-points): from 7 s (bands at 30 k-points) to 10 s (bands at 108 k-points) on 4 vCPUs (Intel Xeon), summing to 33 s.", "BoltzTraP2, band interpolation and Boltzmann transport (4 atoms, 4 bands, 174 irreducible k-points): 61 s on 4 vCPUs (AMD EPYC).", "BoltzTraP2, band interpolation and search for valleys (4 atoms, 4 bands, 174 irreducible k-points): 56 s on 4 vCPUs (AMD EPYC).", "Together these used 11 vCPU-minutes."]}}